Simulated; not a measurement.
{"formula": "C6H7CdI2NO", "space_group": "P-1", "property": "refractive index and optical absorption", "method": {"name": "r²SCAN+rVV10 by independent particles, moved to HSE06's gap, without excitons, local fields, phonons or spin–orbit coupling", "program": "dft", "known_error": "In our tests on 54 crystals with direct gaps over 1.2 eV, it missed the refractive index measured below the gap by 3% on average, while Abbe numbers were about a quarter too high, and absorption near the edge was often only half the measured."}, "notes": ["Local fields would lower the index and the absorption most for light polarised perpendicular to its chains. If p, d or f levels of I form a band edge, spin–orbit coupling mixes them, which can brighten a weak or forbidden transition, though not one that parity forbids, and can shrink the spread between polarisations.", "The onsets share the error of HSE06's gap. In our tests on 150 semiconductors to which it gave 1 to 4 eV, HSE06 missed the measured gap by 0.3 eV on average, and was up to about 1 eV too narrow in ionic ones.", "Coordinates of k are in the reciprocal axes of the conventional cell.", "The remaining notes are on the crystal's structure and ground state.", "The gap in r²SCAN+rVV10 is typically 20 to 30% too narrow, by our tests.", "With spin–orbit coupling a gap in r²SCAN+rVV10 is usually too narrow, so it needn't be nearer the real one than the gap without."], "caution": "Some of these results are doubtful; see the notes after them.", "values": {"refractive_index_at_long_wavelengths": 1.86, "electronic_permittivity": 3.47, "refractive_index_at_589_nm": 1.93, "refractive_index_at_589_nm_by_polarisation": {"at 13° from a": 1.74, "at 23° from c": 1.95, "at 31° from b": 2.07}, "birefringence_at_long_wavelengths": 0.276, "birefringence_at_589_nm": 0.324, "abbe_number": 19, "onset_of_direct_absorption_at_1_per_μm_eV": 3.8, "onset_above_band_gap_eV": 0.15, "onset_of_direct_absorption_at_10_per_μm_eV": 4.31, "direct_absorption_at_589_nm_per_μm": 0, "efficiency_of_an_ideal_solar_cell_0.5_μm_thick_by_direct_absorption_percent": 0.4}, "structure": {"cell": {"a": 6.904, "b": 8.358, "c": 9.89, "alpha": 104.16, "beta": 96.58, "gamma": 102.86}, "sites": [["N", "2i", 0.1543, 0.2837, 0.203], ["H", "2i", 0.1446, 0.1768, 0.3695], ["H", "2i", 0.1655, 0.3989, 0.0408], ["H", "2i", 0.2412, 0.8519, 0.4837], ["H", "2i", 0.2579, 0.4628, 0.5518], ["H", "2i", 0.2824, 0.6933, 0.2077], ["H", "2i", 0.3716, 0.7724, 0.6067], ["H", "2i", 0.4929, 0.8465, 0.4759], ["Cd", "2i", 0.2462, 0.038, 0.9258], ["C", "2i", 0.1781, 0.2969, 0.3428], ["C", "2i", 0.1897, 0.4236, 0.1549], ["C", "2i", 0.24, 0.456, 0.44], ["C", "2i", 0.2535, 0.5837, 0.2494], ["C", "2i", 0.2805, 0.6041, 0.3953], ["C", "2i", 0.3505, 0.7777, 0.4972], ["O", "2i", 0.0929, 0.1287, 0.1111], ["I", "2i", 0.1722, 0.1853, 0.7132], ["I", "2i", 0.3657, 0.7324, 0.9056]], "relaxed_in": "r²SCAN+rVV10", "starting_structure": "a measured one from the Crystallography Open Database"}, "ground_state": {"method": "r²SCAN+rVV10", "program": "dft", "energy_above_hull_meV_per_atom": 239, "magnetic_order": "none"}, "notes_on_the_results": {"notes": ["Every transition is moved up by 0.69 eV, which makes the least direct gap 3.66 eV, as in HSE06. That is also its band gap, to within 0.02 eV.", "The transition across r²SCAN+rVV10's least direct gap, at the zone-boundary point k = (0.5, 0, −0.5), is weak: its Kane energy 2|p|²/m is 0.23 eV, as a mean over polarisations. The first transition at that point whose mean Kane energy is 1 eV or more lies 1.15 eV higher.", "Some polarisation reaches 1 per μm at 3.66 eV, and at 4.05 eV all of them do, a spread of 0.39 eV. The first polarisation lies at 43° from b and the last at 10° from a, 79° apart.", "Up to 11 eV, the mean ε₂, smoothed, has peaks of 3.4 at 4.9 eV, 3.9 at 5.5 eV and 3.3 at 8.6 eV.", "Spin–orbit coupling, which is left out, narrows the least direct gap by 0.17 eV, and may move the onsets by as much."]}, "run_times": {"this_property": ["HSE06 single point with band energies (36 atoms, 24 k-points, bands at 6 k-points): 47 s on 32 vCPUs (AMD EPYC).", "r²SCAN+rVV10 single point with independent-particle optics, 2 runs (36 atoms, 36 k-points): 31 s (1 k-point for the optics, 58 empty bands) and 6.0 min (112 empty bands) on 16 vCPUs (AMD EPYC).", "Together these used 2.2 vCPU-hours."]}}